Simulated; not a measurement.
{"formula": "Mn2NiZn9", "space_group": "P-1", "property": "magnetic ground state among collinear orders", "method": {"name": "r²SCAN", "program": "dft", "known_error": "On metals of V to Ni other than oxides and halides in our tests, it told rightly whether a magnet has a net moment or is an antiferromagnet in 82 of 96, made strong magnets' net moments 14% too large on average, and gave moments to 13 of 22 that have no magnetic order. Its competing phases and elements may have used any of our builds. Put on one zero, their energies agreed within 0.13 meV per atom in nine of ten, but about one magnetic run in fifty ended in another state."}, "notes": ["The moments are spins alone, and a site's is that within a sphere whose radius is about 0.4 of its atom's shortest bond.", "A label such as Zn1 counts that element's sites, in the structure's order.", "Plain r²SCAN's moments in the antiferromagnetic metals that we tested were about right where the measured ones are large, but 1 to 2 μB too high where those are about 2 μB or less. Plain r²SCAN also gives moments, small or large, to many metals that have no magnetic order."], "caution": "Some of these results are doubtful; see the notes after them.", "structure": {"cell": {"a": 4.534, "b": 6.129, "c": 6.585, "alpha": 68.48, "beta": 86.53, "gamma": 74.04}, "sites": [["Mn", "2i", 0.0881, 0.2428, 0.5849], ["Ni", "1a", 0, 0, 0], ["Zn", "1h", 0.5, 0.5, 0.5], ["Zn", "2i", 0.1514, 0.5151, 0.1665], ["Zn", "2i", 0.255, 0.7547, 0.7552], ["Zn", "2i", 0.3184, 0.0061, 0.3221], ["Zn", "2i", 0.4258, 0.2408, 0.9167]], "relaxed_in": "r²SCAN", "starting_structure": "a calculated one from the Alexandria database"}, "values": {"magnetic_order": "antiferromagnetic", "kind_of_order_is_decided_in_this_method": false, "net_moment_μB_per_formula_unit": 0.0, "site_moments_μB": {"Mn": [3.66, -3.66], "Zn1": [0.06, -0.06], "Zn4": [0.03, -0.03]}, "list_of_orders": [{"order": "the ground state's order (spins opposed in none of the Mn–Mn pairs at 2.79 Å, none at 3.78 Å and 1/3 at 5.35 Å)", "energy_meV_per_magnetic_atom": -4.8}, {"order": "parallel spins", "energy_meV_per_magnetic_atom": 0}, {"order": "spins opposed in all of the Mn–Mn pairs at 2.79 Å, all at 3.78 Å and all at 5.35 Å", "energy_meV_per_magnetic_atom": 19.0}, {"order": "spins opposed in half of the Mn–Mn pairs at 2.79 Å, all at 3.78 Å and 2/3 at 5.35 Å", "energy_meV_per_magnetic_atom": 24}]}, "ground_state": {"method": "r²SCAN", "program": "dft", "energy_above_hull_meV_per_atom": 70}, "notes_on_the_results": {"notes": ["By their coarse meshes of k-points, the list's energies can be several meV off.", "The magnetic order is undecided, since the lowest states are too close to rank with confidence. One of them has a net moment of 7.3 μB per formula unit, and the values are for another. Spins are parallel out to 4.53 Å, and opposed in all of the Mn–Mn pairs at 5.31 Å and in none at 5.34 Å. The spins form (001) layers 1.0 to 5.1 Å apart, two up and two down.", "This is the lowest state found from 19 collinear starts. The list's distances and energies, per Mn, are from rougher runs with fewer k-points, on the structure relaxed from parallel spins. With the two compared states relaxed and with the full k-points, this state lies 2.6 meV per Mn below parallel spins. The list leaves out further states, from +27 up."]}}